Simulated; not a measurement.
{"formula": "YTiGe", "space_group": "P4/nmm", "property": "phonon-limited electrical resistivity", "method": {"name": "An attempt at harmonic phonons and their coupling to the electrons by linear response in r²SCAN, without spin–orbit coupling, and then at the Boltzmann equation, whose result our own script scales to the converged plasma energy", "program": "dft", "known_error": "In our tests it gave 0.35 to 1.6 times the measured resistivities of 37 compounds, and typically 0.85 times."}, "notes": ["Spin fluctuations are left out, and if they are strong here they would add to the resistivity.", "The remaining notes are on the crystal's structure and ground state.", "r²SCAN can give a metal moments that are too large, or that the real one lacks, and can choose the wrong order."], "caution": "Some of these results are doubtful; see the notes after them.", "structure": {"origin_choice": 2, "cell": {"a": 4.044, "c": 7.738}, "sites": [["Y", "2c", 0.25, 0.25, 0.3481], ["Ti", "2a", 0.75, 0.25, 0], ["Ge", "2c", 0.25, 0.25, 0.7594]], "relaxed_in": "r²SCAN", "starting_structure": "a measured one from the Crystallography Open Database"}, "values": {"resistivity_300K_microohm_cm": null}, "ground_state": {"method": "r²SCAN", "program": "dft", "energy_above_hull_meV_per_atom": 0, "magnetic_order": "ferromagnetic", "kind_of_order_is_decided_in_this_method": false}, "notes_on_the_results": {"notes": ["No value is given. The ground state has moments, which a run in PBEsol didn't keep, and this calculation is of the crystal without them.", "The run's numbers follow all the same. They may be far off.", "The DFT code relaxed the crystal again in r²SCAN, where its volume is 0.5% smaller. Linear response gave its harmonic phonons and their coupling to the electrons, on a mesh that stands for a supercell 11 Å wide. The electrons' smearing of 0.4 eV, with which the phonons were calculated, can hide a weak charge-density wave. For the sums over the Fermi surface, the phonons and their coupling were interpolated onto a much denser mesh.", "By the Boltzmann equation, phonons give a perfect crystal 56.2 μΩ cm at 300 K, as the inverse of its mean conductivity. It is 46.0 in the plane of a and b, and 101 along c.", "Carriers, in r²SCAN: a plasma energy of 2.52 eV, 0.73 states per eV per atom at the Fermi level, and a root mean square speed of 0.26 × 10⁶ m/s. The plasma energy is a root mean square over directions. It is 2.79 in the plane of a and b, and 1.87 along c.", "Scattering: λ = 0.29, and λ_tr = 0.32 with each collision counted by how much it turns the current. Half of λ_tr comes from phonons under 19.5 meV. The lifetime, by Drude's formula, is 13.7 fs.", "In μΩ cm, the resistivity is 1207 λ_tr over the square of the plasma energy in eV, times 0.95 for how fully 300 K excites the phonons, and times 0.98 for the rest: the current favours the states that scatter least, and the bands change within kT of the Fermi level. With only the temperature and the phonons' excitation changed, as in Ziman's formula, it rises by 0.370% per K at 300 K, and falls to 7.7 μΩ cm at 77 K, where that formula errs high. Half of the resistivity at 77 K comes from phonons under 16.5 meV.", "The mean free path, weighted by the current, is 3.98 nm. A square wire 8 nm wide along a, the best of three directions at right angles, would have 60.2 μΩ cm, if its walls scatter every electron diffusely. Wires in other directions may differ: in our two tests on cubic metals, they gave up to 7% more in NiAl, and about twice as much in ReO₃.", "By Drude's formula, the resistivity is scaled from the plasma energy on the Fermi surface's mesh to the converged one. The mean free path isn't scaled, and its change with the mesh isn't given. With an eighth of the points on the mesh for the Fermi surface, the resistivity comes out 3% higher, and changes by up to 3% along single directions, and the wire's differs by 7%. The full mesh's density of states is within 3% of the converged one. The phonons' own mesh wasn't refined. At q = (0, 0, 0.5), q = (0.5, 0, 0.5) and q = (0.5, 0.5, 0.5) in the reciprocal axes of the cell that is given, where a distortion would double the primitive cell, the phonons are merely interpolated, so an instability there could be missed.", "The remaining notes are on the crystal's structure and ground state.", "The magnetic order is undecided, since the lowest states are too close to rank with confidence."]}, "run_times": {"this_property": ["r²SCAN single point, 2 runs (6 atoms): 6 s (64 k-points) and 13 s (720 k-points) on 4 vCPUs (AMD EPYC).", "r²SCAN relaxation (6 atoms, 294 k-points, 5 steps): 13 s on 4 vCPUs (AMD EPYC).", "r²SCAN DFPT electron–phonon coupling with its ground state, Boltzmann resistivity and Eliashberg equations (6 atoms, 216 k-points, 8-point q-mesh, 4,096-point fine k- and q-mesh): 13 min on 16 vCPUs (AMD EPYC).", "Together these used 3.6 vCPU-hours."]}}